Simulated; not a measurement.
{"formula": "Au3F8", "space_group": "P2_1/c", "property": "dielectric response", "method": {"name": "r²SCAN+rVV10 finite displacements for the vibrations and the Born charges, by forces and Berry phases, and HSE06 perturbation theory for the electronic permittivity, at 0 K, in its magnetic order", "program": "dft", "known_error": "In our tests of this method on magnetic insulators in which HSE06 gave a value, most of them with a U, the electronic permittivity was typically 5% from the measured one (12 crystals, whose mean errors reached 10%), and the static one typically 7% (15, many measured at room temperature, whose mean errors reached 21%), but no tested crystal was made of layers or chains or had a moment on a 4d or 5d metal."}, "notes": ["Perturbation theory here doesn't take r²SCAN with spin, so the electronic permittivity is HSE06's, on the same structure.", "The indices and the reflectance, at normal incidence, hold well below the gap and above the vibrations, and the polarisability is by Clausius and Mossotti's relation. A single permittivity is a mean over directions, and the single index and the reflectance follow from the mean electronic permittivity. The principal indices are listed lowest first, and the birefringence is their spread.", "Tensors have x along a and y in the plane of a and b, and a Born tensor is that of the atom at its site's listed position, with a row for each direction of the field. An element's sites are numbered in the structure's order.", "The listed frequencies are harmonic, at Γ and transverse, with each degenerate set given once. Stability away from Γ wasn't calculated.", "The values leave out spin–orbit coupling.", "The remaining notes are on the crystal's structure and ground state.", "Without a U, the gap in r²SCAN+rVV10 of a compound with moments on an open d shell can be several times too narrow.", "r²SCAN+rVV10 can choose the wrong magnetic order, or give one to a crystal that really has none."], "caution": "Some of these results are doubtful; see the notes after them.", "values": {"static_permittivity": 4.73, "electronic_permittivity": 3.12, "ionic_permittivity": 1.61, "refractive_index": 1.77, "principal_refractive_indices": [1.568, 1.815, 1.901], "birefringence": 0.333, "reflectance_below_the_gap": 0.077, "electronic_polarisability_Å3_per_formula_unit": 15.2, "static_permittivity_tensor": [[3.85, 0, -0.11], [0, 5.72, 0], [-0.11, 0, 4.61]], "electronic_permittivity_tensor": [[2.5, 0, -0.18], [0, 3.61, 0], [-0.18, 0, 3.26]], "born_charges_e": [{"site": "Au1", "mean": 2.47, "tensor": [[2.16, 0.12, -0.45], [-0.23, 3.11, -0.34], [-0.59, -0.16, 2.14]]}, {"site": "Au2", "mean": 2.39, "tensor": [[1.1, -0.3, -0.12], [0.09, 3.15, 0.05], [0.18, -0.15, 2.93]]}, {"site": "F1", "mean": -0.96, "tensor": [[-0.48, 0.49, -0.02], [0.3, -1.8, 0.18], [0.01, 0.18, -0.61]]}, {"site": "F2", "mean": -0.92, "tensor": [[-0.62, -0.28, 0.37], [-0.28, -0.77, 0.73], [0.29, 0.62, -1.38]]}, {"site": "F3", "mean": -0.86, "tensor": [[-0.49, 0.08, -0.19], [0.06, -1.36, 0.49], [-0.17, 0.59, -0.73]]}, {"site": "F4", "mean": -0.89, "tensor": [[-0.6, -0.15, 0.18], [-0.04, -0.78, 0.56], [-0.02, 0.47, -1.28]]}], "infrared_active_frequencies_cm-1": [42, 50, 64, 75, 82, 87, 90, 98, 107, 122, 143, 152, 155, 198, 208, 221, 229, 235, 235, 243, 258, 352, 354, 368, 374, 516, 520, 532, 535, 579, 581, 598, 600], "permittivity_that_each_adds": [0.01, 0.01, 0.08, 0.18, 0.15, 0.01, 0.13, 0.03, 0.01, 0.04, 0.01, 0.0, 0.04, 0.13, 0.01, 0.0, 0.02, 0.05, 0.02, 0.01, 0.01, 0.05, 0.06, 0.02, 0.0, 0.1, 0.04, 0.06, 0.01, 0.14, 0.17, 0.01, 0.01], "other_optical_frequencies_cm-1": [38, 52, 63, 65, 70, 93, 124, 129, 153, 161, 182, 200, 208, 223, 231, 238, 261, 276, 286, 293, 333, 344, 490, 509, 524, 528, 582, 587, 588, 618], "highest_polar_longitudinal_frequency_cm-1": 635}, "structure": {"cell": {"a": 5.117, "b": 10.645, "c": 7.63, "beta": 132.19}, "sites": [["Au", "2a", 0, 0, 0], ["Au", "4e", 0.1346, 0.1805, 0.4523], ["F", "4e", 0.0545, 0.6553, 0.7052], ["F", "4e", 0.1832, 0.5976, 0.3599], ["F", "4e", 0.3384, 0.0223, 0.6067], ["F", "4e", 0.4178, 0.2306, 0.2468]], "relaxed_in": "r²SCAN+rVV10", "starting_structure": "a measured one from the Crystallography Open Database"}, "ground_state": {"method": "r²SCAN+rVV10", "program": "dft", "energy_above_hull_meV_per_atom": 0, "magnetic_order": "ferromagnetic", "kind_of_order_is_decided_in_this_method": false}, "notes_on_the_results": {"notes": ["Light that passes straight through the layers has indices of 1.744 and 1.901, which differ by 0.157.", "For a field straight across the layers the static permittivity is 4.09. Of the 1.61 that the ions add to the mean permittivity, 0.18 comes from the vibration at 75 cm⁻¹ (kinetic energy 62% Au and 38% F), 0.17 from that at 581 cm⁻¹ (87% F and 13% Au) and 0.15 from that at 82 cm⁻¹ (78% Au and 22% F). The polar vibrations' mean frequency, weighted by what each adds and taken over inverse squares, is 121 cm⁻¹. That leaves out those under 64 cm⁻¹, which together add only 0.02.", "The lowest optical vibration's kinetic energy is 72% Au and 28% F, and the highest one's 85% F and 15% Au.", "Where the gap without exact exchange is narrow or closed, as it is here, HSE06's electronic permittivity can be far off.", "The structure's symmetry forbids piezoelectricity.", "For comparison, the crystal was relaxed again and calculated wholly in PBEsol, with a U of 2.5 eV on Au, without dispersion forces. Its volume there is 9.6% larger. That gives a mean electronic permittivity of 3.45 and a static one of 5.08, with the lowest vibration at 33 cm⁻¹. That relaxation, and any run in PBEsol with phonons or Berry phases, count in this record's times, but not in its values.", "The remaining notes are on the crystal's structure and ground state.", "The magnetic order is undecided, since the lowest states are too close to rank with confidence.", "The gap depends on the order: in r²SCAN+rVV10 and on the same k-points, another state, with opposed spins and no net moment, has a gap that is 0.07 eV wider."]}, "run_times": {"this_property": ["r²SCAN+rVV10 finite-difference Γ-point phonons with their ground state (22 atoms, 72 k-points, spin-polarised): 23 min on 16 vCPUs (AMD EPYC).", "r²SCAN+rVV10 single point with Berry-phase polarisation, 34 runs (22 atoms, 224 k-points, spin-polarised): 2.9 to 6.8 min each on 16 vCPUs (AMD EPYC), summing to 2.9 h.", "HSE06 single point (22 atoms, 24 k-points, spin-polarised): 70 s on 16 vCPUs (AMD EPYC).", "HSE06 DFPT permittivity and Born charges with their ground state (22 atoms, 24 k-points, spin-polarised): 20 min on 32 vCPUs (AMD EPYC).", "PBEsol+U single point, 4 runs (22 atoms, spin-polarised): from 9 s (16 k-points, light settings) to 19 s (36 k-points) on 4 vCPUs (AMD EPYC), summing to 56 s.", "PBEsol+U search for the lowest filling of the orbitals, 2 runs (22 atoms, 8 k-points, spin-polarised, light settings): 8 to 54 s each on 4 vCPUs (AMD EPYC).", "PBEsol+U relaxation, 3 runs (22 atoms, spin-polarised): from 12 s (36 k-points, 2 steps) to 51 s (36 k-points, 17 steps) on 16 vCPUs (AMD EPYC), summing to 90 s.", "PBEsol+U single point with band energies, 2 runs (22 atoms, 128 k-points, spin-polarised): 22 s (bands at 37 k-points) and 39 s (bands at 100 k-points) on 16 vCPUs (AMD EPYC).", "PBEsol+U DFPT Γ-point phonons, permittivity and Born charges with their ground state (22 atoms, 48 k-points, 192-point k-mesh for the field's response in a reduced basis, spin-polarised): 28 min on 16 vCPUs (AMD EPYC).", "Together these used 72 vCPU-hours."]}}